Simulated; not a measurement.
{"formula": "La3Y13", "space_group": "Amm2", "property": "orbital make-up of the electronic states", "method": {"name": "r²SCAN, with Löwdin's projections of the states", "program": "our DFT code", "known_error": "In our tests on 61 crystals, our DFT code and VASP agreed within 0.05 eV on a centre and 1 point on a share nine times in ten, but another choice of orbitals often changes a share by 10 to 60% of itself, and typically moves a centre by 0.1 eV, or by 0.3 for an early metal's d and 0.7 for a metal's p."}, "notes": ["Our DFT code projects the states on free atoms' orbitals, made orthogonal by Löwdin's method, and our own script averages over energy, so counts and shares are approximate.", "A shell's centre is the mean energy of the middle 80% of its filled states, over all its element's atoms, and its marks are the means around their 10% and 90% points. Its count includes its share of the bonds, so a formally empty shell has one too.", "Energies are from the Fermi level, and states are counted down to −12 eV, or −17 for La 5d and Y 4d. A shell may have gaps between its marks, so its centre is a mean and needn't be a level. Weight in a distant band can pull a mark far out, and the centre too.", "Densities of states are of both spins, and are converged to about 5%, except beside narrow peaks and in dips. Those at the Fermi level are averaged over about 0.1 eV, so beside a steep edge they take in its tail.", "The rest of the states lies in shells that aren't named, such as most elements' outer s, or in no orbital, as between the atoms. Most metals' empty p shells aren't projected on, so their neighbours' counts and shares take in part of that weight.", "The d shells of La and Y are wide enough to take in part of the neighbours' states, so their weight in the filled states and at the Fermi level can be too high.", "The f shell of La is empty in the free atom, so its count is mixed in from other states, and its weight in the filled states and at the Fermi level depends much on the projection."], "caution": "The crystal's structure or ground state is in some doubt; see the notes after the results.", "structure": {"cell": {"a": 7.381, "b": 11.731, "c": 12.793}, "sites": [["La", "2a", 0, 0, 0], ["La", "4c", 0.2523, 0, 0.2537], ["Y", "2a", 0, 0, 0.5043], ["Y", "2b", 0.5, 0, 0.5043], ["Y", "2b", 0.5, 0, 0.9993], ["Y", "4c", 0.2499, 0, 0.7502], ["Y", "4d", 0, 0.2482, 0.8356], ["Y", "4e", 0.5, 0.246, 0.8356], ["Y", "8f", 0.251, 0.2476, 0.5844]], "relaxed_in": "r²SCAN", "starting_structure": "a calculated one from the Alexandria database"}, "values": {"filled_shells": {"La 5d": {"electrons_per_atom": 2.5, "centre_eV": -1.06, "lower_mark_eV": -2.1, "upper_mark_eV": -0.2}, "La 4f": {"electrons_per_atom": 0.1, "centre_eV": -0.59, "lower_mark_eV": -1.5, "upper_mark_eV": -0.1}, "Y 4d": {"electrons_per_atom": 2.0, "centre_eV": -0.91, "lower_mark_eV": -1.9, "upper_mark_eV": -0.2}}, "states_at_the_fermi_level_per_eV_per_atom": 1.04, "mean_states_per_eV_per_atom_in_ranges_from_the_fermi_level": {"−1.5 to 0 eV": 1.26, "−0.3 to 0 eV": 1.22, "0 to 0.3 eV": 1.21, "0 to 1.5 eV": 1.54}, "shares_at_the_fermi_level_percent": {"Y 4d": 71, "La 5d": 16, "La 4f": 2, "the rest": 11}, "states_at_the_fermi_level_per_eV_per_atom_of_its_element": {"La 5d": 0.88, "La 4f": 0.12, "Y 4d": 0.91}}, "ground_state": {"method": "r²SCAN", "program": "our DFT code", "energy_above_hull_meV_per_atom": 27, "magnetic_order": "antiferromagnetic", "kind_of_order_is_decided_in_this_method": false}, "notes_on_the_results": {"notes": ["Within 1.5 eV of the Fermi level the density of states, per eV and atom and averaged over about 0.1 eV, is highest (2.20) at the upper end of that range. Within 1.5 eV of the Fermi level it is lowest (0.95) at the lower end of that range.", "The remaining notes are on the crystal's structure and ground state.", "The magnetic order is undecided, since the lowest states are too close to rank with confidence. DFT often gives a metal weak moments that the real one lacks, so this one's may not be real."]}, "run_times": {"this_property": ["Our DFT code, r²SCAN single point with density of states (32 atoms, 45 k-points, 324-point k-mesh for the density of states, spin-polarised): 28 min on 16 vCPUs (AMD EPYC)."]}}